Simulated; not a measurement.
{"formula": "Y2Cr4Zn3C3", "space_group": "C2/c", "property": "relaxed structure and formation energy", "method": {"name": "r²SCAN", "program": "dft", "known_error": "On magnetic metals in our tests, it missed measured formation enthalpies by 0.08 eV per atom and volumes by 2% on average. Its competing phases and elements may have used any of our builds. Put on one zero, their energies agreed within 0.13 meV per atom in nine of ten, but about one magnetic run in fifty ended in another state."}, "notes": ["A learned potential took the relaxation's first steps, and DFT finished it. No distortion of lower symmetry was looked for, except any that an order of spins or orbitals brings, so the crystal may be unstable against one.", "The hull is built from a list of measured and predicted phases of these elements, in the same method. Most of those were relaxed by a learned potential and then loosely by DFT, which in a few left the potential's cell as it was.", "In our tests the cohesive energies of 22 transition metals missed by 0.4 eV per atom on average, and a compound carries its elements' errors in proportion.", "The states at the Fermi level are averaged over about 0.1 eV.", "A label such as Cr1 counts that element's sites, in the structure's order.", "Our list of phases has no other structure of this formula, so none was compared.", "r²SCAN puts the magnetic metals Cr, Fe and Co too low in energy beside many of their compounds, so one that has been made can seem unstable, most of all where that element is among its competing phases. In our tests, the formation energies of CoSb, Co₂P, Zr₂Co, HfCo₂, FeGe, FeSi and Cr₃Si lay about 0.1 to 0.2 eV per atom above measured ones, but those of Pt's alloys with Cr or Fe (CrPt₃, FePt, FePt₃ and Fe₃Pt) lay about as far below.", "r²SCAN can give a metal moments that are too large, or that the real one lacks, and can choose the wrong order."], "structure": {"cell": {"a": 9.258, "b": 5.344, "c": 13.583, "beta": 103.2}, "sites": [["Y", "8f", 0.0396, 0.0789, 0.8816], ["Cr", "8f", 0.1075, 0.4047, 0.0713], ["Cr", "8f", 0.2325, 0.423, 0.4286], ["Zn", "4e", 0, 0.4238, 0.25], ["Zn", "8f", 0.248, 0.1651, 0.25], ["C", "4c", 0.25, 0.25, 0], ["C", "8f", 0.0889, 0.2675, 0.4998]], "relaxed_in": "r²SCAN", "before_relaxation": {"source": "a calculated one from the Open Quantum Materials Database", "space_group": "C2/c", "cell": {"a": 9.212, "b": 5.328, "c": 13.522, "beta": 103.2}, "sites": [["Y", "8f", 0.038, 0.0783, 0.8802], ["Cr", "8f", 0.1069, 0.4021, 0.0698], ["Cr", "8f", 0.234, 0.4244, 0.4303], ["Zn", "4e", 0, 0.4213, 0.25], ["Zn", "8f", 0.2495, 0.1637, 0.2508], ["C", "4c", 0.25, 0.25, 0], ["C", "8f", 0.0903, 0.2708, 0.5]]}}, "values": {"formation_energy_eV_per_atom": -0.25, "energy_above_hull_meV_per_atom": 14, "cohesive_energy_eV_per_atom": 4.37, "band_gap_eV": 0.0, "states_at_fermi_level_per_eV_per_atom": 0.38, "unenhanced_sommerfeld_coefficient_mJ_per_K2_per_mol_of_atoms": 0.9, "density_g_per_cm3": 6.27, "volume_Å3_per_atom": 13.63, "magnetic_order": "antiferromagnetic", "kind_of_order_is_decided_in_this_method": true, "net_moment_μB_per_formula_unit": 0.0, "dimensions_of_bonding": 3, "is_polar": false, "nearest_neighbours_Å": {"Cr–C": 1.99, "Y–C": 2.41, "Zn–Zn": 2.67}, "neighbours": {"Y": "3 C (1 at 2.41, 1 at 2.42 and 1 at 2.43 Å), 8 Cr at 3.05 to 3.21 Å, 6 Zn at 3.13 to 3.25 Å and 2 Y at 3.48 and 3.56 Å", "Cr1 and Cr2": "3 C at 1.99 to 2.00 Å, 5 Cr (2 at 2.64 to 2.65 and 3 at 2.97 to 3.15 Å), 3 Zn at 2.79 to 2.85 Å and 4 Y at 3.05 to 3.21 Å", "Zn1 and Zn2": "4 Zn at 2.67 to 2.68 Å, 4 Cr at 2.79 to 2.85 Å and 4 Y at 3.13 to 3.25 Å", "C1 and C2": "4 Cr at 1.99 to 2.00 Å and 2 Y at 2.41 to 2.43 Å [CCr₄Y₂ octahedron, angles 83 to 104°]"}, "lowest_mixture_of_other_formulas": [{"formula": "Y6Zn23C", "space_group": "Fm-3m", "share_of_atoms": 0.326, "formation_energy_eV_per_atom": -0.391, "structure_is_by_analogy": true}, {"formula": "YCr4C4", "space_group": "I4/m", "share_of_atoms": 0.313, "formation_energy_eV_per_atom": -0.18, "structure_is_by_analogy": true}, {"formula": "Y2Cr2C3", "space_group": "C2/m", "share_of_atoms": 0.233, "formation_energy_eV_per_atom": -0.346, "structure_is_from": "the Materials Project"}, {"formula": "Cr", "share_of_atoms": 0.128}], "energy_above_that_mixture_meV_per_atom": 14}, "notes_on_the_results": {"notes": ["Through its 3 C, Y shares edges with 1 Y and 2 Cr, and corners with 1 Y (Y–C–Y 180°) and 8 Cr. Through its 3 C, each Cr shares edges with 1 Y and 2 Cr, and corners with 4 Y and 5 Cr (Cr–C–Cr 97 to 180°). That count leaves out Zn.", "The formation energy is relative to hcp Y (ferromagnetic in r²SCAN, unlike the real metal; the moments lower that metal by about 40 meV per Y atom), antiferromagnetic bcc Cr, hcp Zn and graphite."]}, "run_times": {"relaxation_and_ground_state": ["The learned potential PET-OMat, first guess at the structure, which DFT may not use (24 atoms): 10 s on 4 vCPUs (AMD EPYC).", "r²SCAN single point, 61 runs: from 7 s (24 atoms, 96 k-points, light settings) to 3.5 min (24 atoms, 96 k-points, spin-polarised, light settings) on 16 vCPUs, summing to 58 min.", "r²SCAN relaxation, 5 runs (spin-polarised): from 53 s (48 atoms, 60 k-points, 7 steps) to 4.5 min (24 atoms, 120 k-points, 7 steps) on 16 vCPUs, summing to 9.3 min.", "r²SCAN single point (24 atoms, 96 k-points, spin-polarised, light settings): 3.1 min on 16 vCPUs (Intel Xeon).", "r²SCAN single point with band energies (24 atoms, 288 k-points, bands at 215 k-points, spin-polarised): 2.5 min on 16 vCPUs (AMD EPYC).", "Together these used 19 vCPU-hours."]}}